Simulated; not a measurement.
{"material": "amorphous As₃₆Ga₆Te₅₈", "family": "infrared chalcogenide glasses", "design": {"base": "Te", "second": "Ga", "second_percent": 6, "third": "As", "third_percent": 36, "fourth": null, "fourth_percent": 0}, "nominal_atomic_percent": {"As": 36.0, "Ga": 6.0, "Te": 58.0}, "method": "One cell of this glass, which learned potentials quenched from the melt and DFT then relaxed. One cell's values scatter about the glass's. The melts were cooled under a load, which was chosen to bring six trial glasses near their measured densities. So fast a quench leaves more disorder than a real glass has, and the composition may really crystallise or unmix. VASP then calculated the cells in r²SCAN+rVV10 at one k-point, without spin. A cell counts as relaxed if no force is over 0.15 eV/Å. A learned potential proposes how the ions follow a strain or a field, and directions in which it slides are pinned. That can leave one cell's modulus a fifth too high. The moduli are Voigt's averages, an upper bound. Neighbours are counted within 0.4 Å of the sum of their covalent radii but not across four-membered rings, and their means are over the atoms. The mean bond length averages each kind of bond's median. The formation energy is from the elements' crystals and molecules, whose runs had their own cutoff and k-meshes, with no correction. The electrons' responses are plain r²SCAN's. The spectrum is of independent electrons on a finer mesh, with the empty bands raised by HSE06's shift. Tauc's line is fitted where α is 100,000 to 400,000 per cm. The index is at 1550 nm, from that spectrum alone. The index leaves out the defects' absorption, below the Tauc gap or under 0.25 eV in r²SCAN. A nearly gapless cell's index can be a fifth from the others'.", "check_against_measurements": {"summary": "Against measurements on chalcogenide films and glasses, this method's mean error, and its root-mean-square error in a change, were: density 3% low and 4% (32 cases, and 1 with no value); Young's modulus 14% low and 20% (32 cases); index 7% high and 11% (18 cases); dielectric constant κ 4% high and 24% (8 cases, and 2 with no value); Tauc gap 22% low and 29% (27 cases). Over amorphous materials of all sorts, they were 1% high and 2% for 50 bond lengths, and 1% high and 13% for 53 coordination numbers. Between like materials the Tauc gap did no better than predicting no change. There were too few cases to judge dielectric constant κ. No formation energy or thermal conductivity was compared.", "properties": {"density": {"bar": "met", "least_change_taken_as_resolved": "10%"}, "Young's modulus": {"bar": "missed, with an error in a change of 20%, against a bar of 13% and 44% for predicting no change", "least_change_taken_as_resolved": "22%"}, "refractive index": {"bar": "missed, with an error in a change of 11%, against a bar of 3.5% and 22% for predicting no change", "least_change_taken_as_resolved": "13%"}, "mean bond length": {"bar": "missed, with an error in a change of 2.7% among films, against a bar of 2% and 22% for predicting no change", "least_change_taken_as_resolved": "4%"}, "mean coordination number": {"bar": "missed, with an error in a change of 13% (15% among films), against a bar of 10% and 69% for predicting no change", "least_change_taken_as_resolved": "17%"}}, "failed": {"Tauc gap, between like materials": "an error in a change of 29%, against a bar of 9% and 24% for predicting no change"}}, "atoms_in_the_cell": {"As": 36, "Ga": 6, "Te": 58}, "density_g_per_cm3": 5.406, "youngs_modulus_gpa": 23.367, "mean_coordination": 2.7, "mean_bond_length_angstrom": 2.682, "formation_energy_ev_per_atom": 0.049, "bulk_modulus_gpa": 16.7, "shear_modulus_gpa": 9.223, "failures": [], "structure_from_the_learned_potential": {"cubic_cell_side_angstrom": 14.664, "positions_angstrom": {"As": [[11.86, 10.72, 13.295], [7.005, 3.053, 9.642], [9.756, 9.605, 4.718], [13.466, 2.768, 2.653], [14.473, 8.595, 13.364], [2.224, 8.972, 13.787], [2.496, 4.735, 8.301], [3.535, 2.453, 11.13], [8.514, 6.457, 4.779], [5.112, 10.43, 7.959], [13.392, 0.416, 1.967], [1.501, 2.898, 9.73], [10.842, 6.014, 4.1], [1.631, 10.319, 10.61], [10.569, 13.441, 10.572], [14.27, 4.596, 12.138], [7.721, 6.44, 11.205], [3.441, 8.626, 7.864], [9.031, 8.105, 6.581], [12.668, 5.852, 10.733], [14.387, 8.743, 10.894], [4.092, 9.735, 3.826], [0.829, 6.3, 13.478], [11.84, 8.257, 4.305], [2.979, 2.686, 6.28], [12.907, 2.686, 8.53], [14.12, 2.824, 5.051], [7.964, 8.446, 3.405], [5.328, 1.398, 8.869], [0.135, 10.107, 1.966], [6.917, 7.833, 13.059], [6.549, 12.794, 0.37], [12.704, 4.163, 14.018], [12.621, 0.051, 11.129], [3.399, 8.524, 10.391], [14.302, 12.909, 11.317]], "Ga": [[1.194, 1.158, 13.81], [12.536, 11.883, 4.55], [5.992, 3.681, 1.627], [6.56, 3.769, 5.584], [10.831, 0.991, 4.798], [7.904, 0.809, 13.093]], "Te": [[7.528, 2.674, 3.409], [5.406, 6.317, 1.587], [14.426, 5.295, 0.985], [8.987, 4.952, 13.001], [6.632, 3.085, 13.675], [11.75, 3.345, 6.248], [9.048, 0.955, 10.649], [9.681, 12.292, 12.94], [2.723, 3.244, 13.537], [12.266, 10.364, 10.684], [7.634, 9.719, 9.498], [5.321, 1.454, 6.251], [3.471, 3.849, 2.559], [2.312, 1.583, 3.874], [2.424, 8.133, 4.957], [1.687, 1.047, 7.86], [13.259, 1.5, 13.996], [4.726, 5.609, 5.283], [5.017, 14.531, 1.491], [11.528, 11.243, 6.941], [4.901, 4.602, 10.244], [9.623, 8.207, 10.775], [12.432, 8.837, 1.724], [8.913, 12.781, 5.914], [13.187, 14.398, 4.873], [13.811, 12.394, 13.863], [6.072, 10.302, 5.558], [9.868, 14.55, 14.637], [1.966, 6.291, 10.48], [0.269, 5.326, 4.731], [11.338, 7.047, 7.226], [9.217, 8.173, 1.131], [11.203, 3.634, 10.359], [3.9, 12.727, 8.301], [2.929, 12.106, 4.118], [4.774, 6.4, 13.542], [1.951, 8.193, 1.813], [5.112, 10.552, 0.314], [0.106, 10.511, 4.528], [8.225, 4.173, 7.591], [9.274, 13.647, 3.269], [1.096, 11.047, 8.158], [8.984, 0.787, 6.674], [6.084, 13.654, 12.619], [6.492, 13.747, 9.113], [11.452, 6.75, 12.903], [1.297, 14.494, 1.469], [10.03, 5.566, 1.636], [12.532, 0.023, 8.504], [1.786, 14.399, 11.684], [10.836, 2.529, 2.585], [5.583, 6.962, 7.654], [13.398, 9.214, 7.618], [6.159, 10.13, 11.919], [11.055, 11.538, 2.361], [5.55, 13.085, 3.806], [0.187, 5.803, 7.428], [2.604, 11.516, 14.234]]}}, "structure_relaxed_by_dft": {"cubic_cell_side_angstrom": 14.783, "positions_angstrom": {"As": [[12.62, 10.134, 13.493], [7.037, 3.075, 9.881], [9.837, 9.642, 4.776], [13.786, 2.661, 2.588], [14.631, 8.66, 13.02], [2.134, 9.444, 13.289], [2.331, 4.785, 8.514], [3.397, 2.463, 11.324], [8.203, 6.618, 4.664], [5.155, 10.377, 7.928], [13.677, 0.247, 2.098], [1.343, 2.867, 9.884], [10.484, 5.85, 4.243], [1.758, 10.333, 10.619], [10.578, 13.255, 10.809], [14.303, 4.707, 12.21], [7.51, 6.643, 11.287], [3.478, 8.467, 7.792], [8.8, 8.193, 6.551], [12.78, 5.983, 10.735], [14.526, 8.831, 10.48], [4.288, 10.07, 3.888], [0.594, 6.309, 13.803], [11.718, 7.967, 4.568], [3.077, 2.729, 6.517], [13.185, 2.834, 8.672], [14.223, 2.802, 5.091], [8.124, 8.676, 3.253], [5.48, 1.26, 9.201], [0.588, 10.541, 2.095], [6.855, 8.116, 13.172], [6.463, 12.863, 0.249], [12.493, 4.079, 13.806], [12.546, 14.689, 11.375], [3.462, 8.494, 10.255], [14.343, 12.964, 11.457]], "Ga": [[1.181, 1.256, 14.007], [12.721, 11.878, 4.6], [6.268, 3.721, 1.733], [6.635, 3.604, 5.725], [11.047, 0.52, 4.334], [7.962, 0.758, 13.139]], "Te": [[7.722, 2.579, 3.554], [5.562, 6.322, 1.645], [13.492, 5.793, 0.769], [8.786, 5.016, 13.034], [6.749, 3.113, 13.797], [11.841, 3.333, 6.419], [9.161, 0.806, 10.67], [9.764, 12.299, 13.137], [2.621, 3.428, 13.682], [12.446, 10.508, 10.684], [7.272, 9.84, 9.474], [5.35, 1.355, 6.588], [3.663, 3.837, 2.635], [2.404, 1.687, 4.128], [2.656, 8.125, 4.547], [1.669, 1.054, 8.013], [13.376, 1.645, 14.205], [4.69, 5.314, 5.217], [5.112, 14.652, 1.533], [11.59, 11.608, 6.978], [4.841, 4.54, 10.462], [9.621, 8.188, 10.704], [13.159, 9.33, 1.475], [8.955, 12.971, 6.121], [13.546, 14.389, 4.75], [13.916, 12.382, 14.013], [6.34, 10.174, 5.559], [9.863, 14.587, 14.687], [1.959, 6.329, 10.694], [0.055, 5.369, 4.829], [11.254, 7.361, 7.106], [9.671, 8.187, 1.142], [11.372, 3.727, 10.402], [4.286, 12.673, 8.792], [3.042, 12.308, 4.535], [4.753, 6.653, 13.806], [2.071, 8.345, 1.851], [4.907, 10.737, 0.22], [0.088, 10.384, 4.752], [8.135, 4.248, 7.81], [9.308, 13.494, 3.397], [1.326, 11.341, 8.11], [9.889, 0.956, 6.58], [5.757, 14.122, 12.867], [6.992, 13.886, 9.37], [11.318, 7.05, 12.652], [1.483, 14.662, 1.52], [10.008, 5.509, 1.657], [12.878, 0.184, 8.819], [1.734, 14.505, 11.918], [11.166, 2.471, 2.57], [5.471, 6.786, 7.687], [13.903, 9.765, 7.543], [5.948, 10.321, 11.994], [11.353, 11.533, 2.366], [5.542, 13.405, 3.948], [0.072, 5.904, 7.524], [2.182, 11.717, 14.472]]}}, "run_times": ["melt and quench on a learned NEP in LAMMPS, and an anneal on PET-MAD-S 1.6, 6 runs (100 atoms): 1,053 to 1,246 s each on 4 vCPUs (AMD EPYC).", "r²SCAN+rVV10 relaxation in VASP, 6 runs (100 atoms): 1,654 to 3,604 s each on 16 vCPUs (AMD EPYC, Intel Xeon).", "r²SCAN response to a field in VASP, 2 runs (100 atoms): 4,539 to 6,767 s each on 16 vCPUs (AMD EPYC).", "r²SCAN+rVV10 force constants in VASP, 2 runs (100 atoms): 801 to 949 s each on 16 vCPUs (AMD EPYC, Intel Xeon).", "r²SCAN+rVV10 elastic constants in VASP, 6 runs (100 atoms): 1,098 to 1,732 s each on 16 vCPUs (AMD EPYC, Intel Xeon).", "HSE06 levels in VASP, 4 runs (100 atoms): 189 to 274 s each on 16 vCPUs (AMD EPYC, Intel Xeon).", "r²SCAN optical spectrum in VASP, 4 runs (100 atoms): 738 to 1,061 s each on 16 vCPUs (AMD EPYC).", "r²SCAN response to a field in VASP, with no result, 2 runs: 64 to 9,202 s each on 16 vCPUs (AMD EPYC, Intel Xeon)."]}